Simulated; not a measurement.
{"formula": "Na2CuPd2O6", "space_group": "C2/m", "property": "electric field gradients and quadrupole couplings", "method": {"name": "r²SCAN+U (U = 3 eV on Cu)", "program": "dft", "known_error": "In our tests on 74 crystals, none a known magnet or with a U, 83 quadrupole couplings lay typically 10% from the measured ones, but small ones can be far off, and in four salts with nearly degenerate d orbitals Fe's Mössbauer splittings were mostly 1.6 to 3 times too large."}, "notes": ["The gradients are for atoms at rest. Vzz is the tensor's principal value of largest size. A coupling is the size of eQVzz/h, for the isotope's tabulated quadrupole moment Q (Stone, IAEA, INDC(NDS)-0833, 2021). A site's number counts its element's sites in the structure's order.", "The gradients are those of the magnetic state, whose order, uneven filling of the orbitals or slight distortion can give a site a gradient or an asymmetry that the structure's symmetry forbids. Where it makes a site's atoms differ, the largest is given. An NQR line leaves out the hyperfine field of that order, which would split it.", "The remaining notes are on the crystal's structure and ground state.", "In our tests on ten oxides and oxychlorides of divalent Cu, the gap in r²SCAN with a U missed measured ones by 0.4 eV on average, and was from 1.0 too narrow to 0.4 too wide.", "r²SCAN+U can choose the wrong magnetic order, or give one to a crystal that really has none.", "Where Cu is beyond divalent, the gap and the moments can be false: r²SCAN with a U gave both to LaCuO₃, whose films are paramagnetic metals (Wang et al., arXiv:2504.07369, 2025)."], "caution": "The crystal's structure or ground state is in some doubt; see the notes after the results.", "values": {"sites": {"Na": {"Vzz_1e21_V_per_m2": -0.94, "asymmetry": 0.1, "isotope": "23Na", "quadrupole_coupling_size_MHz": 2.35, "highest_NQR_line_MHz": 1.18}, "Cu": {"Vzz_1e21_V_per_m2": 21.6, "asymmetry": 0.15, "Vzz_axis": "towards a neighbouring O", "isotope": "63Cu", "quadrupole_coupling_size_MHz": 115, "highest_NQR_line_MHz": 57.7}, "Pd": {"Vzz_1e21_V_per_m2": null}, "O1": {"Vzz_1e21_V_per_m2": -7.47, "asymmetry": 0.54, "isotope": "17O", "quadrupole_coupling_size_MHz": 4.63, "highest_NQR_line_MHz": 1.32}, "O2": {"Vzz_1e21_V_per_m2": -11.3, "asymmetry": 0.49, "isotope": "17O", "quadrupole_coupling_size_MHz": 6.98, "highest_NQR_line_MHz": 2.01}}}, "structure": {"cell": {"a": 5.161, "b": 9.302, "c": 5.626, "beta": 107.04}, "sites": [["Na", "4g", 0, 0.1597, 0], ["Cu", "2c", 0, 0, 0.5], ["Pd", "4h", 0, 0.3346, 0.5], ["O", "4i", 0.2652, 0, 0.3142], ["O", "8j", 0.234, 0.1798, 0.6986]], "relaxed_in": "r²SCAN+U (U = 3 eV on Cu)", "starting_structure": "a calculated one from the Alexandria database"}, "ground_state": {"method": "r²SCAN+U", "program": "dft", "energy_above_hull_meV_per_atom": 0, "magnetic_order": "antiferromagnetic"}, "notes_on_the_results": {"notes": ["In 10²¹ V/m², Vzz comes out as +0.74 (asymmetry 0.10) at Pd. That isn't given as a value, since it's what is left of large parts that cancel, on which our codes have disagreed.", "By Löwdin's projections, Cu's d orbitals hold 9.28 electrons, and dxy + dx²−y² − (dxz + dyz)/2 − dz² is +0.67, with z along the axis of Vzz. These counts move charge from anions to cations, so they compare only between sites with like neighbours, and to about 0.03 electron. A positive imbalance makes Vzz more positive, but uneven p orbitals, which aren't counted, often outweigh it.", "The remaining notes are on the crystal's structure and ground state.", "The electrons with a U may settle in several states, and this is the lowest that a search found in this cell."]}, "run_times": {"this_property": ["r²SCAN+U single point with electric field gradients (22 atoms, 144 k-points, spin-polarised): 56 s on 16 vCPUs (Intel Xeon).", "r²SCAN+U single point (22 atoms, 144 k-points, spin-polarised): 50 s on 16 vCPUs (Intel Xeon).", "Together these used 28 vCPU-minutes."]}}